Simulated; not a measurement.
{"formula": "La6AuIn2", "space_group": "P-62m", "property": "orbital make-up of the electronic states", "method": {"name": "r²SCAN, with Löwdin's projections of the states", "program": "our DFT code", "known_error": "In our tests on 61 crystals, our DFT code and VASP agreed within 0.05 eV on a centre and 1 point on a share nine times in ten, but another choice of orbitals often changes a share by 10 to 60% of itself, and typically moves a centre by 0.1 eV, or by 0.3 for an early metal's d and 0.7 for a metal's p."}, "notes": ["Our DFT code projects the states on free atoms' orbitals, made orthogonal by Löwdin's method, and our own script averages over energy, so counts and shares are approximate.", "A shell's centre is the mean energy of the middle 80% of its filled states, over all its element's atoms, and its marks are the means around their 10% and 90% points. Its count includes its share of the bonds, so a formally empty shell has one too.", "Energies are from the Fermi level, and states are counted down to −12 eV, or −17 for La 5d, In 5s and In 5p. A shell may have gaps between its marks, so its centre is a mean and needn't be a level. Weight in a distant band can pull a mark far out, and the centre too.", "Densities of states are of both spins, and are converged to about 5%, except beside narrow peaks and in dips. Those at the Fermi level are averaged over about 0.1 eV, so beside a steep edge they take in its tail.", "The rest of the states lies in shells that aren't named, such as most elements' outer s, or in no orbital, as between the atoms. Most metals' empty p shells aren't projected on, so their neighbours' counts and shares take in part of that weight.", "The d shell of La is wide enough to take in part of the neighbours' states, so its weight in the filled states and at the Fermi level can be too high.", "The f shell of La is empty in the free atom, so its count is mixed in from other states, and its weight in the filled states and at the Fermi level depends much on the projection.", "These states are calculated without spin–orbit coupling, which would split Au 5d and In 5p.", "The remaining notes are on the crystal's structure and ground state.", "r²SCAN can give a metal moments that are too large, or that the real one lacks, and can choose the wrong order."], "caution": "The crystal's structure or ground state is in some doubt; see the notes after the results.", "structure": {"cell": {"a": 9.252, "c": 3.976}, "sites": [["La", "3f", 0.4016, 0, 0], ["La", "3g", 0.7453, 0, 0.5], ["Au", "1a", 0, 0, 0], ["In", "2d", "1/3", "2/3", 0.5]], "relaxed_in": "r²SCAN", "starting_structure": "a calculated one from the Alexandria database"}, "values": {"filled_shells": {"La 5d": {"electrons_per_atom": 2.2, "centre_eV": -1.19, "lower_mark_eV": -4.4, "upper_mark_eV": -0.2}, "La 4f": {"electrons_per_atom": 0.1, "centre_eV": -0.88, "lower_mark_eV": -4.2, "upper_mark_eV": -0.1}, "Au 5d": {"electrons_per_atom": 9.4, "centre_eV": -5.1, "lower_mark_eV": -5.3, "upper_mark_eV": -4.9}, "In 5s": {"electrons_per_atom": 1.2, "centre_eV": -5.16, "lower_mark_eV": -5.8, "upper_mark_eV": -3.8}, "In 5p": {"electrons_per_atom": 2.1, "centre_eV": -1.21, "lower_mark_eV": -2.2, "upper_mark_eV": -0.3}}, "states_at_the_fermi_level_per_eV_per_atom": 1.01, "mean_states_per_eV_per_atom_in_ranges_from_the_fermi_level": {"−1.5 to 0 eV": 1.04, "−0.3 to 0 eV": 1.14, "0 to 0.3 eV": 0.99, "0 to 1.5 eV": 1.33}, "shares_at_the_fermi_level_percent": {"La 5d": 67, "In 5p": 13, "La 4f": 8, "In 5s": 1, "Au 5d": 1, "the rest": 11}, "states_at_the_fermi_level_per_eV_per_atom_of_its_element": {"La 5d": 1.01, "La 4f": 0.12, "Au 5d": 0.058, "In 5s": 0.048, "In 5p": 0.61}}, "ground_state": {"method": "r²SCAN", "program": "our DFT code", "energy_above_hull_meV_per_atom": 31, "magnetic_order": "ferrimagnetic", "kind_of_order_is_decided_in_this_method": false}, "notes_on_the_results": {"notes": ["Within 1.5 eV of the Fermi level the density of states, per eV and atom and averaged over about 0.1 eV, is highest (2.16) at +1.45 eV. Within 1.5 eV of the Fermi level it is lowest (0.66) at −1.35 eV.", "The remaining notes are on the crystal's structure and ground state.", "The magnetic order is undecided, since the lowest states are too close to rank with confidence.", "In its magnetic order, a distortion shifts atoms by up to 0.04 Å, which is averaged out in the structure that is given."]}, "run_times": {"this_property": ["Our DFT code, r²SCAN single point with density of states, 2 runs (9 atoms, 1,088-point k-mesh for the density of states, spin-polarised): 6.0 min (686 k-points) and 7.3 min (225 k-points) on 16 vCPUs (AMD EPYC)."]}}